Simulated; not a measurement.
{"property": "migration barrier of a dopant or an impurity", "host": "TiC", "host_structure": "rock-salt", "guest": "Si", "defect": "Si on a site of Ti, paired with a vacancy of Ti", "definition": "The highest point of the lowest path that was found on which the guest can travel without end in at least one direction, counted from the defect's lowest form (a form is a relaxed local minimum). As for diffusion in equilibrium, the path needn't pass through that form, though a guest that starts there has to get out of it first. In r²SCAN that form isn't the plain pair here, but the same atoms rearranged: Si 0.4 Å from a site of Ti, with a site of C empty 2.2 Å from its own, and a host atom on another element's site. Only paths on which the vacancy stays within 4.4 Å of the guest's site count, so the path has any way that the vacancy needs round the guest as well as their exchange. At most one host atom may be on a site of another element, and it has to stay near the guest. It leaves out the energy to form the vacancy.", "method": "Plane-wave PAW DFT in our DFT code, on the host's r²SCAN lattice, with the supercell fixed and all atoms free. Forms were relaxed from many starts and joined by climbing-image elastic bands, in r²SCAN at 420 eV, in 128 sites with 2×2×2 k-points. In all it took 43 relaxations and 71 bands in r²SCAN. r²SCAN's barrier is from single points on the deciding structures, at 520 eV with 4×4×4 k-points. It has no spin polarisation. There is no zero-point, thermal, spin–orbit or added dispersion term.", "known_errors": "r²SCAN missed 10 measured activation energies of solutes in Cu and Al by 0.23 eV on average (at worst 0.56 too low). No other host was checked. The search can miss a lower form or path. A second one, with other random starts and twice the effort, moved 3 of 97 barriers by over 0.1 eV. VASP, on the same structures, came within 0.02 eV of 18 r²SCAN barriers of closed-shell defects in hosts with a gap, on average, and 0.11 at worst.", "doubts": ["The C atoms round a vacancy of Ti can bond to each other in many ways, of which a search meets only some. A missed form would make this barrier too low, and a missed path too high. Going by like guests in r²SCAN, those errors could reach about 1 and 2 eV."], "migration_barrier_eV": {"r2SCAN": 5.77}, "r2SCAN_barrier_is_for_travel": "in all three dimensions", "highest_hop_in_which_the_guest_moves": {"top_over_the_lowest_form_eV": {"r2SCAN": 5.12}, "top_over_its_own_lower_end_in_r2SCAN_as_relaxed_eV": 1.44}, "directions": {"about": "These are r²SCAN's as relaxed, and those by extent count from form A. Directions and planes are in the conventional cell, and stand for their equivalents, which together may span more dimensions than one path does. All but the lowest had a lighter search, and so are upper bounds.", "r2SCAN_barriers_by_extent_of_travel_eV": {"in all three dimensions": 5.76}}, "path": {"about": "Structures and energies here are r²SCAN's as relaxed, before the final single points, and energies count from form A. A letter stands for all of a form's copies by symmetry, and a hop may be taken either way. Up to five of the lowest forms are listed, with those on the path. Other atoms than those named may lie well off their sites. In this host, C atoms can leave their sites and bond to each other inside the vacancy of Ti, which a form's words don't show, so one that reads as the plain pair may not be.", "forms": {"A": {"r2SCAN_energy_eV": 0.0, "is": "Si 0.4 Å from a site of Ti, with a site of C empty 2.2 Å from its own, and a host atom on another element's site. Nearest to the guest are 4 C at 1.90 to 1.99 Å."}, "B": {"r2SCAN_energy_eV": 0.91, "is": "Si on a site of Ti, with a site of C empty 2.2 Å from its own, and a host atom on another element's site. Nearest to the guest are 4 C at 1.92 to 2.05 Å and 1 C at 2.37 Å."}, "C": {"r2SCAN_energy_eV": 0.96, "is": "Si on a site of Ti, with a site of C empty 2.2 Å from its own, and a host atom on another element's site. Nearest to the guest are 5 C at 1.91 to 2.12 Å."}, "D": {"r2SCAN_energy_eV": 1.07, "is": "Si on a site of Ti, with a site of C empty 2.2 Å from its own, and a host atom on another element's site. Nearest to the guest are 5 C at 1.92 to 2.18 Å."}, "E": {"r2SCAN_energy_eV": 1.28, "is": "Si on a site of Ti, with a site of C empty 3.8 Å from its own, and a host atom on another element's site. Nearest to the guest are 5 C at 1.91 to 2.13 Å."}, "F": {"r2SCAN_energy_eV": 1.4, "is": "Si 0.4 Å from a site of Ti, with a site of Ti empty 3.1 Å from its own. Nearest to the guest are 4 C at 1.89 to 1.98 Å."}, "G": {"r2SCAN_energy_eV": 1.51, "is": "Si 0.3 Å from a site of Ti, with a site of Ti empty 3.1 Å from its own. Nearest to the guest are 4 C at 1.89 to 2.05 Å and 1 C at 2.27 Å."}, "H": {"r2SCAN_energy_eV": 2.19, "is": "Si 0.6 Å from a site of Ti, with a site of Ti empty 3.1 Å from its own. Nearest to the guest are 4 C at 1.80 to 1.89 Å."}, "I": {"r2SCAN_energy_eV": 2.26, "is": "Si 0.7 Å from a site of Ti, with a site of Ti empty 3.1 Å from its own. Nearest to the guest are 4 C at 1.80 to 1.88 Å."}, "J": {"r2SCAN_energy_eV": 3.74, "is": "Si on a site of Ti, with a site of Ti empty 3.1 Å from its own. Nearest to the guest are 6 C at 1.97 to 2.26 Å."}}, "hops": [{"hop": 1, "between": ["A", "F"], "largest_moves": "C by 1.9 Å and C by 1.9 Å", "r2SCAN_energies_along_it_eV": [0.0, 0.62, 0.66, 2.59, 3.62, 3.15, 1.85, 1.4]}, {"hop": 2, "between": ["B", "F"], "largest_moves": "C by 0.6 Å and C by 0.5 Å", "r2SCAN_energies_along_it_eV": [0.91, 1.04, 1.5, 1.42, 1.4]}, {"hop": 3, "between": ["C", "B"], "largest_moves": "C by 1.2 Å", "r2SCAN_energies_along_it_eV": [0.96, 1.31, 1.41, 1.22, 0.96, 0.91]}, {"hop": 4, "between": ["G", "C"], "largest_moves": "C by 1.8 Å", "r2SCAN_energies_along_it_eV": [1.51, 1.85, 2.42, 1.89, 1.55, 1.37, 0.96]}, {"hop": 5, "between": ["J", "G"], "largest_moves": "C by 2.1 Å and Si by 0.4 Å", "r2SCAN_energies_along_it_eV": [3.74, 4.54, 5.38, 4.23, 3.08, 2.21, 1.49]}, {"hop": 6, "between": ["J", "J"], "largest_moves": "Si by 2.7 Å", "r2SCAN_energies_along_it_eV": [3.74, 3.92, 4.72, 5.18, 4.87, 4.28, 3.87, 3.74]}, {"hop": 7, "between": ["J", "H"], "largest_moves": "C by 1.8 Å and Si by 0.6 Å", "r2SCAN_energies_along_it_eV": [3.74, 4.04, 4.32, 3.8, 2.85, 2.49, 2.19]}, {"hop": 8, "between": ["H", "I"], "largest_moves": "Ti by 3.2 Å", "r2SCAN_energies_along_it_eV": [2.19, 3.28, 4.83, 5.76, 5.31, 4.53, 3.71, 2.5, 2.27], "is_the_highest": true}, {"hop": 9, "between": ["H", "I"], "largest_moves": "C by 1.6 Å and Si by 0.8 Å", "r2SCAN_energies_along_it_eV": [2.19, 2.79, 3.2, 3.03, 2.39, 2.26]}], "a_sequence_of_hops_that_repeats": [1, 2, 3, 4, 5, 6, 7, 8, 9, 7, 5, 4, 3, 2, 1], "at_the_highest_saddle": "Nearest to the guest are 4 C at 1.83 to 1.86 Å."}, "r2SCAN_as_relaxed_by_sites_in_the_supercell_eV": {"128": 5.76}, "structures": {"about": "The cells are the host's r²SCAN ones. The atoms are those within 4.5 Å of the guest, in Å from it, as r²SCAN relaxed them. The saddle needn't lie beside the lowest form.", "space_group": "Fm-3m (225)", "conventional_cell_ang": [[4.328, 0.0, 0.0], [0.0, 4.328, 0.0], [0.0, 0.0, 4.328]], "supercell_ang": [[0.0, 8.655, 8.655], [8.655, 0.0, 8.655], [8.655, 8.655, 0.0]], "lowest_form": ["Si 0.00 0.00 0.00", "C 0.28 -1.88 0.00", "C -1.88 0.29 0.00", "C 0.32 0.33 -1.94", "C 0.32 0.33 1.94", "Ti -1.91 -1.90 0.00", "Ti 0.29 -1.89 2.15", "Ti -1.90 0.30 -2.15", "Ti 0.29 -1.89 -2.16", "Ti -1.90 0.30 2.16", "Ti 2.44 -2.00 0.00", "Ti -2.02 2.45 0.00", "Ti 2.43 0.29 -2.23", "Ti 0.28 2.44 2.22", "Ti 2.46 0.27 2.22", "Ti 0.27 2.48 -2.21", "C -1.88 -1.88 -2.16", "C -1.89 -1.87 2.16", "C 2.44 -1.86 2.13", "C 2.43 -1.86 -2.14", "C -1.87 2.45 -2.13", "C -1.87 2.44 2.14", "C 2.27 3.10 -0.56", "C 3.07 2.42 0.55", "C 2.50 2.41 1.90", "C 2.39 2.52 -1.92", "Ti 0.26 -4.06 0.00", "Ti -4.07 0.27 0.00", "Ti 0.27 0.28 4.34", "Ti 0.28 0.29 -4.34", "C -1.90 -4.05 0.00", "C -4.06 -1.89 -0.01"], "highest_saddle": ["Si 0.00 0.00 0.00", "C 0.92 -1.12 -1.12", "C 0.42 1.74 -0.42", "C 0.38 -0.34 1.79", "C -1.79 -0.34 -0.36", "C 0.52 -0.40 -2.35", "C 0.43 -2.40 -0.49", "Ti -1.81 1.85 -0.39", "Ti 0.43 1.85 1.82", "Ti -1.86 -0.35 1.84", "Ti 2.41 0.51 -1.43", "Ti 0.39 -2.50 1.80", "C -1.80 1.83 1.79", "Ti -1.84 -2.52 -0.39", "Ti -1.82 -0.35 -2.56", "Ti 2.54 -0.31 1.91", "Ti 0.34 1.89 -2.58", "C -1.80 -2.51 1.78", "C -1.78 1.81 -2.55", "C 2.53 1.77 1.85", "Ti 2.58 -2.62 -0.44", "Ti 0.40 -2.61 -2.63", "C 2.53 -2.47 1.74", "C -1.77 -2.50 -2.54", "Ti -3.95 -0.34 -0.38", "Ti 0.35 -0.34 3.96", "Ti 0.43 3.95 -0.38", "C 2.51 1.92 -2.64", "C 0.40 3.97 1.77", "C -3.96 -0.35 1.79", "C 0.37 1.82 3.95", "C -3.95 1.82 -0.38", "C -1.80 -0.35 3.97", "C -1.79 3.98 -0.38", "C 2.57 -2.64 -2.56"]}, "warnings_in_any_run_including_those_set_aside": {"cutoff_below_recommended": "The cutoff of 420 eV is below the recommended 500 eV.", "neb_end_point": "The last end point is at least 0.365 eV higher than another geometry on the same side of the energy maximum, so the barrier from this end point is underestimated.", "neb_electronic_states": "The barrier may be based on energies from two different electronic states."}, "run_times": ["a stretch of the search, which is many r²SCAN relaxations and elastic bands, in our DFT code, 8 runs (127 atoms): 1,548 to 7,068 s each on 16 vCPUs (AMD EPYC).", "r²SCAN single point, at the higher cutoff and on the finer mesh, in our DFT code, 4 runs (127 atoms): 340 to 449 s each on 16 vCPUs (AMD EPYC)."]}